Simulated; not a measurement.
{"formula": "C12H6Br2Cu2FeN8", "space_group": "C2/c", "property": "Mössbauer parameters", "of": {"nucleus": "57Fe"}, "method": {"name": "r²SCAN+rVV10", "program": "dft", "known_error": "In our tests its isomer shifts missed 37 measured ones by 0.07 mm/s on average, and its splittings were typically a quarter off, but far more in FeSi, FeP and FeSe and where d orbitals are nearly degenerate."}, "notes": ["The parameters are for atoms at rest. Velocities are for the γ ray of 14.41 keV. The splitting has the sign of eQVzz, for the excited level's tabulated quadrupole moment Q of +160 mb (Stone, IAEA, INDC(NDS)-0833, 2021).", "The isomer shift is against α-iron, at room temperature, from the density at the nucleus by a straight line that is fitted to the measured shifts of 37 sites.", "The remaining notes are on the crystal's structure and ground state.", "r²SCAN+rVV10 puts Cu's and Ag's filled d levels too high, so such a compound's gap is typically 0.6 to 1.1 eV too narrow, and can close."], "caution": "The crystal's structure or ground state is in some doubt; see the notes after the results.", "values": {"sites": {"Fe": {"isomer_shift_mm_per_s": 0.24, "quadrupole_splitting_mm_per_s": -0.58, "Vzz_1e21_V_per_m2": -3.19, "asymmetry": 0.74, "Vzz_axis": "at 54° to its shortest bond (to N)"}}}, "structure": {"cell": {"a": 13.172, "b": 9.22, "c": 12.991, "beta": 92.11}, "sites": [["Cu", "8f", 0.0665, 0.1192, 0.6882], ["Fe", "4c", 0.25, 0.25, 0], ["C", "8f", 0.0804, 0.1621, 0.8453], ["C", "8f", 0.1218, 0.3389, 0.5273], ["C", "8f", 0.1393, 0.0403, 0.1397], ["C", "8f", 0.1455, 0.4225, 0.6903], ["C", "8f", 0.1521, 0.4717, 0.489], ["C", "8f", 0.1765, 0.4451, 0.1539], ["N", "8f", 0.119, 0.3116, 0.6277], ["N", "8f", 0.1419, 0.2079, 0.9041], ["N", "8f", 0.1845, 0.1291, 0.0967], ["N", "8f", 0.1821, 0.4209, 0.0521], ["H", "8f", 0.1439, 0.4003, 0.7719], ["H", "8f", 0.1561, 0.4898, 0.4073], ["H", "8f", 0.1994, 0.3578, 0.2052], ["Br", "8f", 0.087, 0.1917, 0.4321]], "relaxed_in": "r²SCAN+rVV10", "starting_structure": "a measured one from the Crystallography Open Database"}, "ground_state": {"method": "r²SCAN+rVV10", "program": "dft", "energy_above_hull_meV_per_atom": 336, "magnetic_order": "none"}, "notes_on_the_results": {"notes": ["By Löwdin's projections, Fe's d orbitals hold 6.58 electrons, and dxy + dx²−y² − (dxz + dyz)/2 − dz² is −0.12, with z along the axis of Vzz. These counts move charge from anions to cations, so they compare only between sites with like neighbours, and to about 0.03 electron. A positive imbalance makes Vzz more positive, but uneven p orbitals, which aren't counted, often outweigh it.", "The remaining notes are on the crystal's structure and ground state.", "Its volume ends 6% smaller than in the measured structure from which it began."]}, "run_times": {"this_property": ["r²SCAN+rVV10 single point with electric field gradients (62 atoms, 48 k-points): 39 s on 16 vCPUs (AMD EPYC).", "r²SCAN+rVV10 single point (62 atoms, 48 k-points): 57 s on 16 vCPUs (AMD EPYC).", "Together these used 26 vCPU-minutes."]}}